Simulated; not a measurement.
{"formula": "YAsO3", "space_group": "R3m", "property": "second-order optical susceptibility", "method": {"name": "r²SCAN perturbation theory to third order, for the electrons at low frequency with the ions held", "program": "The DFT code, with our own scripts for the figures over directions", "known_error": "In our tests on 17 crystals with gaps over 1.5 eV in r²SCAN, a main entry was typically 15% from the one measured with infrared light and at worst 3 times it, in NaNO₂, and small entries were far rougher."}, "notes": ["The response has local fields but no excitons, and keeps r²SCAN's own gap, which is about 4.7 eV on its k-mesh, though a mesh can miss the band edges.", "d is half of χ⁽²⁾, in Voigt's notation with x along a and z along c. Symmetry, and Kleinman's at low frequency, gives the entries that aren't listed, and all change sign in the inverted crystal.", "A powder's d is Kurtz and Perry's root mean square over orientations, which ignores phase matching. The largest d is a size, without its sign.", "The remaining notes are on the crystal's structure and ground state.", "The gap in r²SCAN is typically 20 to 30% too narrow, by our tests."], "structure": {"cell": {"a": 6.092, "c": 8.114}, "sites": [["Y", "3a", 0, 0, 0], ["As", "3a", 0, 0, 0.3554], ["O", "9b", 0.1922, 0.8078, 0.8983]], "relaxed_in": "r²SCAN", "starting_structure": "a calculated one from the Alexandria database"}, "values": {"powder_d_pm_per_V": 2.07, "largest_d_with_pump_and_harmonic_polarised_alike_pm_per_V": 2.7, "light_polarised_for_that_d": "at θ = 81° from z and φ = 30° from x", "d_pm_per_V": {"d22": 2.57, "d33": 2.57, "d31": -0.51}, "refractive_indices_for_light_polarised": {"across c": 1.823, "along c": 1.743}, "miller_ratio_pm_per_V": 0.187}, "ground_state": {"method": "r²SCAN", "program": "dft", "energy_above_hull_meV_per_atom": 77, "magnetic_order": "none"}, "notes_on_the_results": {"notes": ["Miller's ratio is the powder's d over the cube of the mean linear susceptibility. The run bounds its own numerical error at 0.03 pm/V in an entry of d."]}, "run_times": {"this_property": ["r²SCAN DFPT Raman tensors and χ⁽²⁾ with their ground state (5 atoms, 4×4×4 k-mesh, 5×5×5 k-mesh for the density and further k-points of its own for the field's response): 15 s on 16 vCPUs (Intel Xeon)."]}}